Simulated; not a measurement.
{"series": "Wet etching by water, with 6 further water molecules: MH₂ with two M′H₃ groups, one of which leaves", "what_changes": "the elements M and M′", "about": "These values are gathered from the members' own records, and the series may have further members that aren't given here. A pair of members is compared in the methods that have both. The methods disagree on it if two put it in opposite orders, each by more than any stated margin, and it's otherwise too close to tell if one is within that margin. Signs are counted likewise. A percentage is null where the mean size is within the margin. Agreement between methods doesn't show that they're right.", "quantities": [{"quantity": "the free-energy barrier at 25 °C, in kJ/mol, as the largest rise from the separate reactants, their complex or an intermediate", "methods_and_checks": ["Each cluster is a free molecule, whose name gives the bond that breaks after a dash, or as atoms 1 and 2 of its SMILES, and one step's rate isn't a film's etch rate. The functionals' values are def2-TZVPD single points by PySCF 2.15.1, in SMD water unless another continuum is named, on B3LYP-D4's structures, which a learned potential proposed, and with B3LYP-D4's vibrations. Any CCSD(T) is Psi4 1.11's DLPNO, with MP2's correction to the basis limit and ωB97M-V's solvation. The separate reactants are the cluster alone, and the etchant with its waters, each at 1 mol/L but for water, which is pure. Every method's barrier is along the path whose top is the lowest found by ωB97M-V, though it may start from a minimum beside that path, and every method's highest free energy is on that same path, which needn't be the lowest by the other methods. These calculations missed their check against measurements. ωB97M-V's barriers are 13 kJ/mol (17%) off on average for molecules in water, and order 49 of 53 clearly different pairs rightly, but its differences are about as far off as the measured ones are large. Against films' etch rates it's 27 kJ/mol (30%) off for Si, Ge and their compounds, and 44 (54%) too low for metals' oxides. It orders only 24 of 35 clear pairs of films rightly, and wrongly makes nitride faster than silica in dilute HF, and Ge slower than Si in H₂O₂."], "members": [{"member": "SiH₂(SiH₃)–SiH₃", "note": "Direct.", "ωB97M-V": 119.4, "PBE0-D3(BJ)": 114.8, "r²SCAN-D4": 115.3, "LC-ωPBE-D3(BJ)": 125.4, "ωB97M-V in C-PCM": 137.8}, {"member": "SiH₂(GeH₃)–GeH₃", "note": "Associative.", "ωB97M-V": 102.1, "PBE0-D3(BJ)": 100.3, "r²SCAN-D4": 97.3, "LC-ωPBE-D3(BJ)": 115.4, "ωB97M-V in C-PCM": 112.9}, {"member": "GeH₂(SiH₃)–SiH₃", "note": "Direct. Its record lists a doubt.", "ωB97M-V": 191.1, "PBE0-D3(BJ)": 186.6, "r²SCAN-D4": 186.1, "LC-ωPBE-D3(BJ)": 199.1, "ωB97M-V in C-PCM": 204.5}, {"member": "GeH₂(GeH₃)–GeH₃", "note": "Direct. Its record lists a doubt.", "ωB97M-V": 160.3, "PBE0-D3(BJ)": 161.5, "r²SCAN-D4": 158.3, "LC-ωPBE-D3(BJ)": 173.4, "ωB97M-V in C-PCM": 177.6}], "agreement": {"margin": 4.0, "all methods": {"on_each_member's_sign": {"agree": 4, "disagree": 0}, "on_each_pair's_order": {"agree": 6, "disagree": 0}}, "PBE0-D3(BJ) against ωB97M-V": {"on_each_member's_sign": {"agree": 4, "disagree": 0}, "on_each_pair's_order": {"agree": 6, "disagree": 0}, "mean_difference": -2.43, "mean_absolute_difference_as_percent_of_the_mean_size": 2.1, "mean_absolute_difference_in_changes_between_members_as_percent_of_their_mean_size": 6.5}, "r²SCAN-D4 against ωB97M-V": {"on_each_member's_sign": {"agree": 4, "disagree": 0}, "on_each_pair's_order": {"agree": 6, "disagree": 0}, "mean_difference": -3.98, "mean_absolute_difference_as_percent_of_the_mean_size": 2.8, "mean_absolute_difference_in_changes_between_members_as_percent_of_their_mean_size": 3.2}, "LC-ωPBE-D3(BJ) against ωB97M-V": {"on_each_member's_sign": {"agree": 4, "disagree": 0}, "on_each_pair's_order": {"agree": 6, "disagree": 0}, "mean_difference": 10.1, "mean_absolute_difference_as_percent_of_the_mean_size": 7.1, "mean_absolute_difference_in_changes_between_members_as_percent_of_their_mean_size": 8.8}, "ωB97M-V in C-PCM against ωB97M-V": {"on_each_member's_sign": {"agree": 4, "disagree": 0}, "on_each_pair's_order": {"agree": 6, "disagree": 0}, "mean_difference": 15.0, "mean_absolute_difference_as_percent_of_the_mean_size": 10.5, "mean_absolute_difference_in_changes_between_members_as_percent_of_their_mean_size": 8.7}}}, {"quantity": "the path's highest free energy above the separate reactants at 25 °C, in kJ/mol", "methods_and_checks": ["Each cluster is a free molecule, whose name gives the bond that breaks after a dash, or as atoms 1 and 2 of its SMILES, and one step's rate isn't a film's etch rate. The functionals' values are def2-TZVPD single points by PySCF 2.15.1, in SMD water unless another continuum is named, on B3LYP-D4's structures, which a learned potential proposed, and with B3LYP-D4's vibrations. Any CCSD(T) is Psi4 1.11's DLPNO, with MP2's correction to the basis limit and ωB97M-V's solvation. The separate reactants are the cluster alone, and the etchant with its waters, each at 1 mol/L but for water, which is pure. Every method's barrier is along the path whose top is the lowest found by ωB97M-V, though it may start from a minimum beside that path, and every method's highest free energy is on that same path, which needn't be the lowest by the other methods. These calculations missed their check against measurements. ωB97M-V's barriers are 13 kJ/mol (17%) off on average for molecules in water, and order 49 of 53 clearly different pairs rightly, but its differences are about as far off as the measured ones are large. Against films' etch rates it's 27 kJ/mol (30%) off for Si, Ge and their compounds, and 44 (54%) too low for metals' oxides. It orders only 24 of 35 clear pairs of films rightly, and wrongly makes nitride faster than silica in dilute HF, and Ge slower than Si in H₂O₂."], "members": [{"member": "SiH₂(SiH₃)–SiH₃", "ωB97M-V": 119.4, "PBE0-D3(BJ)": 114.8, "r²SCAN-D4": 115.3, "LC-ωPBE-D3(BJ)": 125.4, "ωB97M-V in C-PCM": 137.8}, {"member": "SiH₂(GeH₃)–GeH₃", "ωB97M-V": 102.1, "PBE0-D3(BJ)": 100.3, "r²SCAN-D4": 97.3, "LC-ωPBE-D3(BJ)": 115.4, "ωB97M-V in C-PCM": 112.9}, {"member": "GeH₂(SiH₃)–SiH₃", "ωB97M-V": 191.1, "PBE0-D3(BJ)": 186.6, "r²SCAN-D4": 186.1, "LC-ωPBE-D3(BJ)": 199.1, "ωB97M-V in C-PCM": 204.5}, {"member": "GeH₂(GeH₃)–GeH₃", "ωB97M-V": 160.3, "PBE0-D3(BJ)": 161.5, "r²SCAN-D4": 158.3, "LC-ωPBE-D3(BJ)": 173.4, "ωB97M-V in C-PCM": 177.6}], "agreement": {"margin": 4.0, "all methods": {"on_each_member's_sign": {"agree": 4, "disagree": 0}, "on_each_pair's_order": {"agree": 6, "disagree": 0}}, "PBE0-D3(BJ) against ωB97M-V": {"on_each_member's_sign": {"agree": 4, "disagree": 0}, "on_each_pair's_order": {"agree": 6, "disagree": 0}, "mean_difference": -2.43, "mean_absolute_difference_as_percent_of_the_mean_size": 2.1, "mean_absolute_difference_in_changes_between_members_as_percent_of_their_mean_size": 6.5}, "r²SCAN-D4 against ωB97M-V": {"on_each_member's_sign": {"agree": 4, "disagree": 0}, "on_each_pair's_order": {"agree": 6, "disagree": 0}, "mean_difference": -3.98, "mean_absolute_difference_as_percent_of_the_mean_size": 2.8, "mean_absolute_difference_in_changes_between_members_as_percent_of_their_mean_size": 3.2}, "LC-ωPBE-D3(BJ) against ωB97M-V": {"on_each_member's_sign": {"agree": 4, "disagree": 0}, "on_each_pair's_order": {"agree": 6, "disagree": 0}, "mean_difference": 10.1, "mean_absolute_difference_as_percent_of_the_mean_size": 7.1, "mean_absolute_difference_in_changes_between_members_as_percent_of_their_mean_size": 8.8}, "ωB97M-V in C-PCM against ωB97M-V": {"on_each_member's_sign": {"agree": 4, "disagree": 0}, "on_each_pair's_order": {"agree": 6, "disagree": 0}, "mean_difference": 15.0, "mean_absolute_difference_as_percent_of_the_mean_size": 10.5, "mean_absolute_difference_in_changes_between_members_as_percent_of_their_mean_size": 8.7}}}, {"quantity": "the free energy of the whole reaction with the neutral reagent, between separate molecules with no explicit water at 25 °C, in kJ/mol", "methods_and_checks": ["Each cluster is a free molecule, whose name gives the bond that breaks after a dash, or as atoms 1 and 2 of its SMILES, and one step's rate isn't a film's etch rate. The functionals' values are def2-TZVPD single points by PySCF 2.15.1, in SMD water unless another continuum is named, on B3LYP-D4's structures, which a learned potential proposed, and with B3LYP-D4's vibrations. Any CCSD(T) is Psi4 1.11's DLPNO, with MP2's correction to the basis limit and ωB97M-V's solvation. The separate reactants are the cluster alone, and the etchant with its waters, each at 1 mol/L but for water, which is pure.", "Against eight measured equilibria, ωB97M-V's net reactions are 28 kJ/mol (109%) too favourable for the four in which HF replaces a borate's OH, and 6 (47%) off on average for the rest."], "members": [{"member": "SiH₂(SiH₃)–SiH₃", "ωB97M-V": -72.9, "PBE0-D3(BJ)": -51.1, "r²SCAN-D4": -63.9, "LC-ωPBE-D3(BJ)": -58.8, "CCSD(T)": -66.5, "ωB97M-V in C-PCM": -77.0}, {"member": "SiH₂(GeH₃)–GeH₃", "ωB97M-V": -59.7, "PBE0-D3(BJ)": -43.1, "r²SCAN-D4": -55.2, "LC-ωPBE-D3(BJ)": -50.8, "CCSD(T)": -54.7, "ωB97M-V in C-PCM": -63.8}, {"member": "GeH₂(SiH₃)–SiH₃", "ωB97M-V": -3.8, "PBE0-D3(BJ)": 12.1, "r²SCAN-D4": 2.0, "LC-ωPBE-D3(BJ)": 5.4, "CCSD(T)": 4.0, "ωB97M-V in C-PCM": -3.7}, {"member": "GeH₂(GeH₃)–GeH₃", "ωB97M-V": 8.3, "PBE0-D3(BJ)": 20.3, "r²SCAN-D4": 10.3, "LC-ωPBE-D3(BJ)": 12.8, "CCSD(T)": 15.0, "ωB97M-V in C-PCM": 9.5}], "agreement": {"margin": 4.0, "all methods": {"on_each_member's_sign": {"agree": 3, "disagree": 0, "too_close_to_tell": 1}, "on_each_pair's_order": {"agree": 6, "disagree": 0}}, "PBE0-D3(BJ) against ωB97M-V": {"on_each_member's_sign": {"agree": 3, "disagree": 0, "too_close_to_tell": 1}, "on_each_pair's_order": {"agree": 6, "disagree": 0}, "mean_difference": 16.6, "mean_absolute_difference_as_percent_of_the_mean_size": 45.8, "mean_absolute_difference_in_changes_between_members_as_percent_of_their_mean_size": 10.1}, "r²SCAN-D4 against ωB97M-V": {"on_each_member's_sign": {"agree": 3, "disagree": 0, "too_close_to_tell": 1}, "on_each_pair's_order": {"agree": 6, "disagree": 0}, "mean_difference": 5.33, "mean_absolute_difference_as_percent_of_the_mean_size": 14.7, "mean_absolute_difference_in_changes_between_members_as_percent_of_their_mean_size": 7.4}, "LC-ωPBE-D3(BJ) against ωB97M-V": {"on_each_member's_sign": {"agree": 3, "disagree": 0, "too_close_to_tell": 1}, "on_each_pair's_order": {"agree": 6, "disagree": 0}, "mean_difference": 9.18, "mean_absolute_difference_as_percent_of_the_mean_size": 25.4, "mean_absolute_difference_in_changes_between_members_as_percent_of_their_mean_size": 9.7}, "CCSD(T) against ωB97M-V": {"on_each_member's_sign": {"agree": 3, "disagree": 0, "too_close_to_tell": 1}, "on_each_pair's_order": {"agree": 6, "disagree": 0}, "mean_difference": 6.48, "mean_absolute_difference_as_percent_of_the_mean_size": 17.9, "mean_absolute_difference_in_changes_between_members_as_percent_of_their_mean_size": 2.9}, "ωB97M-V in C-PCM against ωB97M-V": {"on_each_member's_sign": {"agree": 3, "disagree": 0, "too_close_to_tell": 1}, "on_each_pair's_order": {"agree": 6, "disagree": 0}, "mean_difference": -1.72, "mean_absolute_difference_as_percent_of_the_mean_size": 6.6, "mean_absolute_difference_in_changes_between_members_as_percent_of_their_mean_size": 6.7}}}]}